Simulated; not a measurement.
{"series": "Reduction of W(VI) with 1 × chloride, at a net charge of q, to W(V), with a proton for each electron", "what_changes": "the net charge q, by protons", "about": "These values are gathered from the members' own records, and the series may have further members that aren't given here. A pair of members is compared in the methods that have both. The methods disagree on it if two put it in opposite orders, each by more than any stated margin, and it's otherwise too close to tell if one is within that margin. Signs are counted likewise. A percentage is null where the mean size is within the margin. Agreement between methods doesn't show that they're right.", "quantities": [{"quantity": "standard potential against the hydrogen electrode, in V, with 12 outer waters", "methods_and_checks": ["Single points in def2-TZVPD and SMD water, with any CCSD(T) in a local approximation (DLPNO) and near its basis limit, on B3LYP-D4's structures and vibrations of the lowest forms that a learned potential proposed, at 25 °C. Any CCSD(T) has ωB97M-V's outer waters. All methods share their arrangements, which scatter by about 6 kJ/mol a solute, so small differences between members may be chance. Against 76 potentials that were measured, or follow from measured constants, ωB97M-V's values with 12 outer waters were 0.20 V off on average (34% of their mean size), with a mean error of +0.12. The other methods' average misses were: PBE0-D3(BJ) 0.19, r²SCAN-D4 0.31, CCSD(T) 0.08 (on 12). Between like-charged cases that differ only in the ion or the ligand, the 104 changes were off by 35% of their measured mean size, and 96% of the 83 of 0.2 V or more had the right sign. Within one oxidation state, the 46 changes were off by 14% of their measured mean size, and 100% of the 35 of 0.2 V or more had the right sign. The check of ωB97M-V, whose marks were 0.3 V, 50% and 85%, was passed."], "members": [{"member": "q = 0", "note": "[WO₂Cl(OH)(H₂O)₂] + H⁺ + e⁻ ⇌ [WOCl(OH)₂(H₂O)₂].", "ωB97M-V": -0.18, "PBE0-D3(BJ)": -0.32, "r²SCAN-D4": -0.59}, {"member": "q = −1", "note": "[WO₂Cl(OH)₂(H₂O)]⁻ + H⁺ + e⁻ ⇌ [WOCl(OH)₃(H₂O)]⁻.", "ωB97M-V": -0.33, "PBE0-D3(BJ)": -0.44, "r²SCAN-D4": -0.76}], "agreement": {"margin": 0.05, "all methods": {"on_each_member's_sign": {"agree": 2, "disagree": 0}, "on_each_pair's_order": {"agree": 1, "disagree": 0}}, "PBE0-D3(BJ) against ωB97M-V": {"on_each_member's_sign": {"agree": 2, "disagree": 0}, "on_each_pair's_order": {"agree": 1, "disagree": 0}, "mean_difference": -0.125, "mean_absolute_difference_as_percent_of_the_mean_size": 49.0, "mean_absolute_difference_in_changes_between_members_as_percent_of_their_mean_size": 20.0}, "r²SCAN-D4 against ωB97M-V": {"on_each_member's_sign": {"agree": 2, "disagree": 0}, "on_each_pair's_order": {"agree": 1, "disagree": 0}, "mean_difference": -0.42, "mean_absolute_difference_as_percent_of_the_mean_size": 164.7, "mean_absolute_difference_in_changes_between_members_as_percent_of_their_mean_size": 13.3}}}, {"quantity": "standard potential against the hydrogen electrode, in V, with no outer waters", "methods_and_checks": ["Single points in def2-TZVPD and SMD water, with any CCSD(T) in a local approximation (DLPNO) and near its basis limit, on B3LYP-D4's structures and vibrations of the lowest forms that a learned potential proposed, at 25 °C. Each species' form was chosen by ωB97M-V, allowing for outer waters, and so needn't be its lowest without them, or in another method. Against 76 potentials that were measured, or follow from measured constants, ωB97M-V's values with no outer waters were 0.47 V off on average (83% of their mean size), with a mean error of +0.43. The other methods' average misses were: PBE0-D3(BJ) 0.36, r²SCAN-D4 0.27, LC-ωPBE-D3(BJ) 0.44, CCSD(T) 0.29 (on 12). Between like-charged cases that differ only in the ion or the ligand, the 104 changes were off by 29% of their measured mean size, and 99% of the 83 of 0.2 V or more had the right sign. Within one oxidation state, the 46 changes were off by 18% of their measured mean size, and 100% of the 35 of 0.2 V or more had the right sign. The check of ωB97M-V, whose marks were 0.3 V, 50% and 85%, was missed."], "members": [{"member": "q = 0", "note": "[WO₂Cl(OH)(H₂O)₂] + H⁺ + e⁻ ⇌ [WOCl(OH)₂(H₂O)₂].", "ωB97M-V": -0.2, "PBE0-D3(BJ)": -0.3, "r²SCAN-D4": -0.57, "LC-ωPBE-D3(BJ)": -0.12}, {"member": "q = −1", "note": "[WO₂Cl(OH)₂(H₂O)]⁻ + H⁺ + e⁻ ⇌ [WOCl(OH)₃(H₂O)]⁻.", "ωB97M-V": -0.37, "PBE0-D3(BJ)": -0.48, "r²SCAN-D4": -0.76, "LC-ωPBE-D3(BJ)": -0.29}, {"member": "q = −2", "note": "[WO₂Cl(OH)₃]²⁻ + H⁺ + e⁻ ⇌ [WOCl(OH)₄]²⁻.", "ωB97M-V": -0.54, "PBE0-D3(BJ)": -0.67, "r²SCAN-D4": -0.94, "LC-ωPBE-D3(BJ)": -0.46}], "agreement": {"margin": 0.05, "all methods": {"on_each_member's_sign": {"agree": 3, "disagree": 0}, "on_each_pair's_order": {"agree": 3, "disagree": 0}}, "PBE0-D3(BJ) against ωB97M-V": {"on_each_member's_sign": {"agree": 3, "disagree": 0}, "on_each_pair's_order": {"agree": 3, "disagree": 0}, "mean_difference": -0.113, "mean_absolute_difference_as_percent_of_the_mean_size": 30.6, "mean_absolute_difference_in_changes_between_members_as_percent_of_their_mean_size": 8.8}, "r²SCAN-D4 against ωB97M-V": {"on_each_member's_sign": {"agree": 3, "disagree": 0}, "on_each_pair's_order": {"agree": 3, "disagree": 0}, "mean_difference": -0.387, "mean_absolute_difference_as_percent_of_the_mean_size": 104.5, "mean_absolute_difference_in_changes_between_members_as_percent_of_their_mean_size": 8.8}, "LC-ωPBE-D3(BJ) against ωB97M-V": {"on_each_member's_sign": {"agree": 3, "disagree": 0}, "on_each_pair's_order": {"agree": 3, "disagree": 0}, "mean_difference": 0.08, "mean_absolute_difference_as_percent_of_the_mean_size": 21.6, "mean_absolute_difference_in_changes_between_members_as_percent_of_their_mean_size": 0.0}}}]}